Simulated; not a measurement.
{"formula": "C11H21N3", "space_group": "Cc", "property": "band gap", "method": {"name": "HSE06, without phonons or spin–orbit coupling, but for the values that name the coupling", "program": "dft", "known_error": "In our tests on crystals of molecules or rare-gas atoms, HSE06's gap was 2 to 4.6 eV narrower than our G₀W₀'s and 3.8 narrower than one measured band gap, though 0.3 above one edge of absorption."}, "structure": {"cell": {"a": 7.376, "b": 16.506, "c": 8.994, "beta": 92.91}, "sites": [["C", "4a", 0, -0.0004, 0], ["C", "4a", 0.0605, 0.4867, 0.6511], ["C", "4a", 0.1097, 0.3438, 0.8987], ["C", "4a", 0.1075, 0.2249, 0.5244], ["C", "4a", 0.1541, 0.1368, 0.2126], ["C", "4a", 0.1891, 0.0367, 1.004], ["C", "4a", 0.2073, 0.0982, 0.8791], ["C", "4a", 0.2058, 0.3167, 0.3169], ["C", "4a", 0.248, 0.2409, 0.4091], ["C", "4a", 0.4272, 0.073, 0.2021], ["C", "4a", 0.4471, 0.1316, 0.3066], ["H", "4a", 0.0204, 0.4512, 0.1765], ["H", "4a", 0.0765, 0.4838, 0.5308], ["H", "4a", 0.0906, 0.3494, 1.018], ["H", "4a", 0.0952, 0.2786, 0.5942], ["H", "4a", 0.0753, 0.3125, 0.2547], ["H", "4a", 0.1064, 0.146, 0.8891], ["H", "4a", 0.1465, 0.2806, 0.8786], ["H", "4a", 0.1494, 0.1739, 0.5952], ["H", "4a", 0.1932, 0.4751, 0.7057], ["H", "4a", 0.1853, 0.0685, 0.7715], ["H", "4a", 0.225, 0.3812, 0.8711], ["H", "4a", 0.202, 0.3689, 0.3913], ["H", "4a", 0.2863, 0.0122, 0.4888], ["H", "4a", 0.3105, 0.3274, 0.2374], ["H", "4a", 0.3425, 0.1254, 0.885], ["H", "4a", 0.3767, 0.2523, 0.4708], ["H", "4a", 0.3981, 0.4532, 0.5067], ["H", "4a", 0.4476, 0.2969, 0.7407], ["H", "4a", 0.4736, 0.2889, 0.9735], ["H", "4a", 0.4841, 0.4576, 0.0923], ["H", "4a", 0.4786, 0.4659, 0.8959], ["N", "4a", 0.2454, 0.0738, 0.1474], ["N", "4a", 0.2784, 0.1701, 0.3159], ["N", "4a", 0.4864, 0.3438, 0.677]], "relaxed_in": "r²SCAN+rVV10", "starting_structure": "a measured one from the Crystallography Open Database"}, "values": {"band_gap_eV": 4.51, "gap_type": "direct", "valence_top_at": "Γ", "conduction_bottom_at": "Γ", "least_direct_gap_eV": 4.51, "band_gap_with_spin_orbit_eV": 4.51}, "ground_state": {"method": "r²SCAN+rVV10", "program": "dft", "energy_above_hull_meV_per_atom": 101, "band_gap_eV": 3.63, "magnetic_order": "none"}, "notes_on_the_results": {"notes": ["Spin–orbit coupling doesn't change the gap in r²SCAN on this structure, and so is taken not to change HSE06's.", "The remaining notes are on the crystal's structure and ground state.", "Its volume ends 7% smaller than in the measured structure from which it began. The calculation leaves out thermal and zero-point expansion."]}, "run_times": {"this_property": ["HSE06 single point with band energies (70 atoms, 12 k-points, bands at 4 k-points): 30 s on 16 vCPUs (AMD EPYC).", "r²SCAN single point, 2 runs (70 atoms): 12 s (3×3×3 k-mesh) and 21 s (80 k-points) on 16 vCPUs (AMD EPYC).", "r²SCAN single point with band energies, 2 runs (70 atoms, 3×3×3 k-mesh): 15 s (bands at 5 k-points) and 28 s (bands at 64 k-points) on 16 vCPUs (AMD EPYC).", "r²SCAN+SOC single point with band energies (70 atoms, 3×3×3 k-mesh, with a search for the band edges over many further k-points): 98 s on 16 vCPUs (AMD EPYC).", "Together these used 54 vCPU-minutes.", "Of these, the runs added for a study of the band edges with spin–orbit coupling (methods run: r²SCAN, r²SCAN+SOC) used 46 vCPU-minutes.", "A calculation may also rest on runs that weren't added for it."]}}